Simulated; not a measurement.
{"formula": "Rb2AgVS4", "space_group": "Fddd", "property": "relaxed structure and ground state", "method": {"name": "AM05", "program": "VASP 6.6.1", "in_general": "The crystal is relaxed with density functional theory in VASP, a plane-wave PAW code, using AM05, a GGA functional, with spin. DFT starts from a learned potential's guess (PET-MAD or PET-OMat) where that lies near the starting structure, and from the starting structure too where the guess goes far. A few collinear magnetic orders are tried wherever a moment survives, and the relaxation keeps the starting symmetry unless such an order lowers it. All this is at 0 K, for perfectly ordered crystals, without zero-point energy, spin–orbit coupling, a Hubbard U or long-range dispersion forces. VASP gives the energies, forces and stresses, and our own optimiser moves the atoms and the cell, with the stress corrected for the finite cutoff."}, "structure": {"origin_choice": 2, "cell": {"a": 5.723, "b": 13.624, "c": 23.617}, "sites": [["Rb", "16g", 0.125, 0.125, 0.4461], ["Ag", "8a", 0.125, 0.125, 0.125], ["V", "8b", 0.125, 0.125, 0.625], ["S", "32h", 0.0811, 0.2798, 0.929]], "relaxed_in": "AM05", "starting_structure": "a measured one from the Crystallography Open Database", "before_relaxation": {"space_group": "Fddd", "origin_choice": 2, "cell": {"a": 5.82, "b": 13.359, "c": 23.184}, "sites": [["Rb", "16g", 0.125, 0.125, 0.4451], ["Ag", "8a", 0.125, 0.125, 0.125], ["V", "8b", 0.125, 0.125, 0.625], ["S", "32h", 0.0785, 0.2775, 0.9302]]}}, "values": {"volume_Å3_per_atom": 28.77, "density_g_per_cm3": 3.3, "band_gap_eV": 1.34, "least_direct_gap_eV": 1.49, "magnetic_order": "none"}, "measured": ["Measured at an unlisted temperature: a = 5.820 Å, b = 13.359 Å and c = 23.184 Å (Bensch and Dürichen, Chemische Berichte, 1996; COD 1509519). The relaxed volume is 2.2% larger. In the measured cell, the relaxed fractional coordinates put every atom within 0.05 Å of its measured place."], "notes_on_the_results": {"notes": ["Relaxed Rb₂AgVS₄: space group Fddd, 16 atoms in the primitive cell, 28.77 Å³ per atom, 3.30 g/cm³", "Neighbours: Rb has 8 S at 3.38 to 3.78 Å. Ag has 4 S at 2.48 Å and 2 V at 2.86 Å [AgS₄ tetrahedron, angles 94 to 118°]. V has 4 S at 2.17 Å and 2 Ag at 2.86 Å [VS₄ tetrahedron, angles 107 to 114°]. S has 1 V at 2.17 Å, 1 Ag at 2.48 Å (V–S–Ag 76°) and 4 Rb at 3.38 to 3.78 Å.", "Elemental S couldn't be calculated in AM05, so there is no formation energy.", "Magnetism: no moments survive from a start with parallel spins.", "Band gap (AM05): 1.34 eV, indirect, from a point near k = (0.5, 0, 0) to Γ. The least direct gap is 1.49 eV, at a point near k = (0.48, 0, 0). Here k is in the reciprocal axes of the conventional cell."]}, "run_times": {"this_calculation": ["VASP, AM05 single point, 2 runs (16 atoms): 62 s (15 k-points, spin-polarised, light settings) and 88 s (48 k-points) on 32 vCPUs (AMD EPYC).", "The learned potential PET-OMat, finite-difference Hessian to precondition DFT's relaxation (16 atoms): 10 s on 4 vCPUs (AMD EPYC).", "VASP, AM05 relaxation (16 atoms, 15 k-points, 3 steps): 1.9 min on 32 vCPUs (AMD EPYC).", "VASP, AM05 single point with band energies (16 atoms, 20 k-points, bands at 78 k-points): 4.7 min on 32 vCPUs (AMD EPYC).", "Together these used 4.9 vCPU-hours."]}}